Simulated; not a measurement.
{"formula": "BaIn11Ga", "space_group": "C2/m", "property": "optical response and colour of a metal", "method": {"name": "r²SCAN", "program": "dft", "known_error": "In our tests on 21 metals, its reflectance near 633 nm missed the measured one by 4 percentage points in the median, but by 19 to 28 in copper, TiN and AuAl₂, and in an earlier test by 38 in VN."}, "notes": ["The spectrum is that of independent particles, without local fields or spin–orbit coupling. The free electrons' damping isn't calculated, but taken as 0.1 eV. The transitions between bands are smeared by 0.1 eV, and their lifetimes, which would smooth peaks and dips, are left out.", "A reflectance is a flat surface's at normal incidence, and the colour is that of its mirror reflection in daylight. They and ε are means over polarisations. The film is free-standing and has that mean ε, and the sunlight is AM1.5G. The sphere is far smaller than the wavelength, and a value for a range is a mean over photon energy.", "The lowest plasmon is taken as the first energy at which ε₁ rises through zero with an ε₂ under 2, or under 5 if that zero is sharp. The strongest peak of energy loss can lie far higher. Over 8 eV ε₁ often grazes zero, so the plasmon can be many eV wide, and another zero could have counted. Its energy hasn't been tested against measurement."], "values": {"unscreened_plasma_energy_of_free_electrons_eV": 5.45, "least_unscreened_plasma_energy_over_polarisations_eV": 5.27, "polarisation_of_plasmon_and_onset": "none, as they are those of the mean ε", "lowest_plasmon_eV": 10.83, "interband_onset_eV": null, "reflectance_percent": {"450 nm": 83, "550 nm": 82, "633 nm": 83, "650 nm": 83}, "permittivity_at_633_nm": {"ε1": -32, "ε2": 23}, "interband_ε2": {"0.5 eV": 178, "0.75 eV": 113, "1 eV": 80, "1.25 eV": 60, "1.5 eV": 42, "2 eV": 22, "3 eV": 7.3, "5 eV": 1.6}, "plasmonic_quality_−ε1/ε2_at_633_nm": 1.4, "colour_CIELAB": {"L*": 93, "a*": 0, "b*": 0, "C*": 0}, "sunlight_absorbed_by_an_opaque_piece_percent": 17, "daylight_through_a_10_nm_film_percent": 14, "width_of_hyperbolic_range_eV": 0.0, "absorption_of_a_small_sphere_in_water_um2_per_um3": {"400 to 700 nm": 6.5, "700 to 1350 nm": 1.6}, "mean_interband_ε2_from_800_to_2500_nm": 87}, "structure": {"cell": {"a": 6.241, "b": 14.167, "c": 8.391, "beta": 105.17}, "sites": [["Ba", "2a", 0, 0, 0], ["In", "2c", 0, 0, 0.5], ["In", "4e", 0.25, 0.25, 0], ["In", "8j", 0.1081, 0.3923, 0.2273], ["In", "8j", 0.1967, 0.1747, 0.3614], ["Ga", "2d", 0, 0.5, 0.5]], "relaxed_in": "r²SCAN", "starting_structure": "a calculated one from the Alexandria database"}, "ground_state": {"method": "r²SCAN", "program": "dft", "energy_above_hull_meV_per_atom": 61, "magnetic_order": "none"}, "notes_on_the_results": {"notes": ["The free electrons' plasma energy is 5.45 eV (5.6 at 21° from c, 5.5 along b and 5.3 at 36° from a). With the transitions between bands, the lowest plasmon lies at 10.83 eV, where the mean ε₁ rises through zero and ε₂, with the free electrons' part, is 0.12.", "The mean ε₂ of the transitions between bands is already over 1 at 0.3 eV, the lowest energy that is looked at, so no onset is given. A clear window, in which it stays under 1 just above the plasmon, is looked for only where the plasmon lies under 5 eV.", "The absorption of a small sphere of it in water has no strong, clear peak between 0.5 and 5 eV, but rises to 128 μm² per μm³ by 5 eV. The sphere's plasmon needs ε₁ near −3.5 and a small ε₂."]}, "run_times": {"this_property": ["r²SCAN single point with independent-particle optics (13 atoms, 160 k-points, 80-point k-mesh for the optics, 189 bands, k·p interpolation between the k-points): 59 s on 16 vCPUs (AMD EPYC)."]}}